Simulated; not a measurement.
{"material": "Pt₂Si on Ga₂AsSb(001)", "family": "semiconductors under one contact", "design": {"semiconductor": "Ga2AsSb", "face": "(001)", "contact": "Pt2Si"}, "name": "Pt₂Si on Ga₂AsSb(001)", "semiconductor": "Ga2AsSb", "semiconductor_face": "(001)", "contact": "Pt2Si", "contact_structure": "ThH₂ type", "contact_space_group": "I4/mmm", "spin": "none, so any magnetic order is left out", "terminating_element": null, "segregated_element": null, "method": "Periodic cells of alternating semiconductor and contact, each with two interfaces and its own orientation of the contact, which takes the strain. The learned potential PET-MAD chose each cell's endings and arrangement. Our DFT code then relaxed all but the semiconductor's middle in r²SCAN (PAW, 480 eV). A barrier joins r²SCAN's Fermi level to the bulk's HSE06 band edges through the electrostatic potential in that middle, with spin–orbit coupling in the valence edge. It and the interface energy are means of the cell's two interfaces. The interface energy is against the bulk semiconductor and the strained contact, whose strain energy is the learned potential's, at the chemical potentials given, and against the pure element for any added atoms. A relaxation has settled once its forces are under 0.12 eV/Å and the next step promises under 0.03 eV, or once they are under 0.35 eV/Å and two steps have gained under 0.03 eV.", "check_against_measurements": {"summary": "The calculated electron barriers were compared with 84 published values, for cleanly laid metals and a few silicides on 16 semiconductors, and their difference between two semiconductors under one contact was 0.42 eV off (root mean square), or 0.38 eV without two partly finished cases. Diamond, SiC, GaN and ZnO were then set aside, as their barriers had been 0.6 to 1.2 eV off in separate checks of changing the contact, and on the other eleven it was 0.30 eV off, against 0.58 eV for predicting none, with barriers that were 0.16 eV too low on average, and nearly 0.4 eV on ZnS, ZnTe and CdTe. The difference between two contacts on one III–V crystal was worse than predicting none, and so was that between two nitrides or other such compounds on Si or Ge. On Ge, counting a later comparison, six of the seven contacts that were calculated under 0.35 eV measure 0.49 to 0.60. The ordered alloys, InAs, GaSb, AlSb, AlP, BP, BAs, BeTe, CdSe, the polar faces of CdS, compound contacts on any of these but Si and Ge, hole barriers, interface energies and the effect of changing the face are unchecked.", "properties": {"electron barrier": {"bar": "missed, with an error in a change of 0.42 eV, against a bar of 0.40 and 1.50 for predicting no change, once two partly finished cases are counted", "least_change_taken_as_resolved": "0.45 eV"}}, "failed": {"a barrier's change between two contacts on one III–V crystal": "an error in a change of 0.22 eV, against a bar of 0.40 and 0.17 for predicting no change", "a barrier's change between two nitrides or other such compounds on Si or Ge": "an error in a change of 0.36 eV, against a bar of 0.40 and 0.26 for predicting no change"}}, "notes": ["arsenic's chemical potential is against its layers as r²SCAN relaxed them, which lie much further apart than in grey arsenic", "every interface is clean and at 0 K; the search lets the outer 3 to 4 Å of each crystal mix, which for a reactive metal can take up most or all of the contact, as that may be only 11 Å thick", "the search is short and can miss the lowest arrangement, and the barriers have no image lowering or band bending", "the k-mesh is shifted to leave out the zone's centre, so states at a band's very edge aren't sampled; a negative barrier means that the Fermi level lies in the band, and its size is rough", "VASP supplied the band edges' small steps from the k-mesh to the true extrema, and the spin–orbit shift", "Ga₂AsSb is an ordered crystal, which stands for the alloy with equal parts", "a parent compound's calculated gap is 0.2 to 0.4 eV too narrow, so this crystal's is probably narrower than the real alloy's"], "caution": "Some of these results are doubtful; see the notes after them.", "electron_barrier_eV": 0.12, "hole_barrier_eV": 0.29, "hse06_band_gap_eV": 0.41, "interface_energy_J_per_m2": 0.66, "values_are": "means over the cells", "cells_without_a_result": 0, "barrier_standard_error_eV": 0.07, "barrier_standard_error_is": "from the 0.14 eV by which such a contact's cells usually scatter", "chemical_potentials_against_the_elements_eV": {"Ga": -0.2, "As": -0.41, "Sb": -0.41, "Pt": -0.58, "Si": -1.16}, "cells": [{"contact_face": "(110)", "contact_strains_percent": [5.9, -0.9], "area_angstrom2": 69.7, "formula": "As20Ga40Pt40Sb16Si16", "electron_barrier_eV": 0.1, "hole_barrier_eV": 0.31, "interface_energy_J_per_m2": 0.59, "k_mesh": [4, 4, 1], "largest_force_eV_per_angstrom": 0.032, "relaxation_settled": true, "thickest_mixed_layer_angstrom": 0.0, "contact_atoms": 56, "contact_atoms_over_3.6_angstrom_from_the_semiconductors": 40, "structure_from_the_learned_potential": {"lattice_angstrom": [[8.351, 0.0, 0.0], [0.0, 8.351, 0.0], [0.011, -0.018, 40.577]], "species": ["Pt", "Pt", "Pt", "Pt", "Pt", "Pt", "Pt", "Pt", "Si", "Si", "Si", "Si", "Pt", "Pt", "Pt", "Pt", "Pt", "Pt", "Pt", "Pt", "Ga", "Ga", "Ga", "Ga", "As", "As", "As", "As", "Ga", "Ga", "Ga", "Ga", "Sb", "Sb", "Sb", "Sb", "Ga", "Ga", "Ga", "Ga", "As", "As", "As", "As", "Ga", "Ga", "Ga", "Ga", "Sb", "Sb", "Sb", "Sb", "Ga", "Ga", "Ga", "Ga", "As", "As", "As", "As", "Ga", "Ga", "Ga", "Ga", "Sb", "Sb", "Sb", "Sb", "Ga", "Ga", "Ga", "Ga", "As", "As", "As", "As", "Ga", "Ga", "Ga", "Ga", "Sb", "Sb", "Sb", "Sb", "Ga", "Ga", "Ga", "Ga", "As", "As", "As", "As", "Ga", "Ga", "Ga", "Ga", "Pt", "Pt", "Pt", "Pt", "Pt", "Pt", "Pt", "Pt", "Si", "Si", "Si", "Si", "Pt", "Pt", "Pt", "Pt", "Pt", "Pt", "Pt", "Pt", "Si", "Si", "Si", "Si", "Pt", "Pt", "Pt", "Pt", "Pt", "Pt", "Pt", "Pt", "Si", "Si", "Si", "Si"], "cartesian_positions_angstrom": [[8.346, 2.091, -17.532], [8.346, 6.266, -17.531], [4.171, 6.266, -17.531], [4.171, 2.091, -17.531], [6.259, 0.005, -17.505], [6.259, 4.18, -17.505], [2.083, 4.18, -17.505], [2.083, 0.005, -17.504], [6.259, 6.271, -16.065], [2.083, 6.271, -16.064], [2.083, 2.096, -16.064], [6.259, 2.096, -16.065], [4.17, 6.275, -14.737], [8.346, 6.275, -14.737], [4.17, 2.099, -14.737], [8.346, 2.099, -14.737], [6.255, 0.006, -14.732], [2.08, 4.181, -14.732], [6.255, 4.181, -14.732], [2.08, 0.006, -14.732], [8.345, 4.191, -13.257], [4.17, 0.015, -13.257], [8.345, 0.015, -13.257], [4.17, 4.191, -13.257], [2.084, 8.355, -11.828], [6.26, 4.179, -11.828], [6.26, 8.355, -11.828], [2.085, 4.179, -11.828], [6.262, 6.266, -10.459], [6.262, 2.091, -10.459], [2.087, 2.091, -10.459], [2.086, 6.266, -10.459], [4.175, 6.265, -8.873], [8.35, 2.091, -8.873], [8.35, 6.266, -8.873], [4.174, 2.092, -8.873], [0.0, 0.003, -7.284], [0.0, 4.179, -7.284], [4.176, 0.003, -7.285], [4.176, 4.179, -7.284], [6.264, 8.351, -5.906], [6.264, 4.176, -5.906], [2.088, 0.0, -5.906], [2.088, 4.176, -5.906], [6.264, 6.264, -4.532], [6.264, 2.088, -4.532], [2.088, 6.264, -4.532], [2.088, 2.088, -4.532], [8.351, 6.264, -2.952], [0.0, 2.088, -2.952], [4.176, 6.264, -2.952], [4.176, 2.088, -2.952], [0.0, 0.0, -1.374], [0.0, 4.176, -1.374], [4.176, 0.0, -1.374], [4.176, 4.176, -1.374], [6.264, 8.351, -0.0], [6.264, 4.176, -0.0], [2.088, 0.0, -0.0], [2.088, 4.176, -0.0], [6.264, 6.264, 1.374], [6.264, 2.088, 1.374], [2.088, 6.264, 1.374], [2.088, 2.088, 1.374], [8.351, 6.264, 2.953], [0.0, 2.088, 2.953], [4.176, 6.264, 2.953], [4.176, 2.088, 2.953], [0.0, 0.0, 4.532], [0.0, 4.176, 4.532], [4.176, 0.0, 4.532], [4.176, 4.176, 4.532], [6.264, 8.351, 5.905], [6.264, 4.176, 5.905], [2.088, 0.0, 5.905], [2.088, 4.176, 5.905], [6.262, 6.264, 7.283], [6.262, 2.088, 7.283], [2.086, 6.264, 7.283], [2.086, 2.088, 7.284], [-0.002, 2.084, 8.874], [4.175, 2.084, 8.874], [4.175, 6.26, 8.874], [-0.002, 6.26, 8.874], [4.178, 4.172, 10.458], [0.002, 4.172, 10.458], [0.002, -0.003, 10.458], [4.178, -0.003, 10.457], [6.265, 4.166, 11.831], [2.089, -0.01, 11.831], [6.265, -0.01, 11.831], [2.089, 4.166, 11.831], [6.271, 2.077, 13.264], [6.271, 6.253, 13.264], [2.096, 2.077, 13.264], [2.096, 6.252, 13.264], [2.094, -0.013, 14.739], [6.27, 4.163, 14.74], [6.27, 8.338, 14.74], [2.094, 4.163, 14.74], [0.006, 2.073, 14.747], [0.006, 6.248, 14.747], [4.182, 6.248, 14.747], [4.182, 2.073, 14.747], [0.008, 8.337, 16.072], [0.008, 4.161, 16.072], [4.184, 8.337, 16.072], [4.184, 4.161, 16.072], [6.272, 4.16, 17.514], [2.096, 8.335, 17.514], [6.272, 8.335, 17.514], [2.096, 4.16, 17.514], [0.007, 6.246, 17.54], [0.007, 2.07, 17.54], [4.182, 2.07, 17.54], [4.182, 6.246, 17.54], [6.271, 2.073, 18.9], [6.271, 6.249, 18.9], [2.095, 2.073, 18.9], [2.095, 6.249, 18.9], [6.27, 4.159, 20.293], [6.27, 8.335, 20.293], [2.094, 4.159, 20.293], [2.094, 8.335, 20.293], [0.007, 2.072, 20.293], [0.007, 6.248, 20.293], [4.182, 2.072, 20.293], [4.182, 6.248, 20.293], [4.183, 4.162, 21.684], [4.183, -0.014, 21.684], [0.007, 4.162, 21.684], [0.007, -0.014, 21.684]]}, "structure_relaxed_in_r2scan": {"lattice_angstrom": [[8.351, 0.0, 0.0], [0.0, 8.351, 0.0], [0.013, -0.018, 40.544]], "species": ["Pt", "Pt", "Pt", "Pt", "Pt", "Pt", "Pt", "Pt", "Si", "Si", "Si", "Si", "Pt", "Pt", "Pt", "Pt", "Pt", "Pt", "Pt", "Pt", "Ga", "Ga", "Ga", "Ga", "As", "As", "As", "As", "Ga", "Ga", "Ga", "Ga", "Sb", "Sb", "Sb", "Sb", "Ga", "Ga", "Ga", "Ga", "As", "As", "As", "As", "Ga", "Ga", "Ga", "Ga", "Sb", "Sb", "Sb", "Sb", "Ga", "Ga", "Ga", "Ga", "As", "As", "As", "As", "Ga", "Ga", "Ga", "Ga", "Sb", "Sb", "Sb", "Sb", "Ga", "Ga", "Ga", "Ga", "As", "As", "As", "As", "Ga", "Ga", "Ga", "Ga", "Sb", "Sb", "Sb", "Sb", "Ga", "Ga", "Ga", "Ga", "As", "As", "As", "As", "Ga", "Ga", "Ga", "Ga", "Pt", "Pt", "Pt", "Pt", "Pt", "Pt", "Pt", "Pt", "Si", "Si", "Si", "Si", "Pt", "Pt", "Pt", "Pt", "Pt", "Pt", "Pt", "Pt", "Si", "Si", "Si", "Si", "Pt", "Pt", "Pt", "Pt", "Pt", "Pt", "Pt", "Pt", "Si", "Si", "Si", "Si"], "cartesian_positions_angstrom": [[8.347, 2.093, -17.524], [8.347, 6.269, -17.524], [4.171, 6.269, -17.524], [4.171, 2.093, -17.524], [6.259, 0.006, -17.494], [6.259, 4.181, -17.493], [2.083, 4.181, -17.493], [2.083, 0.006, -17.493], [6.259, 6.27, -16.092], [2.083, 6.27, -16.091], [2.083, 2.094, -16.091], [6.259, 2.094, -16.092], [4.171, 6.27, -14.728], [8.346, 6.27, -14.728], [4.171, 2.094, -14.728], [8.346, 2.094, -14.728], [6.259, 0.007, -14.733], [2.083, 4.183, -14.732], [6.259, 4.183, -14.732], [2.083, 0.007, -14.732], [8.347, 4.182, -13.253], [4.171, 0.007, -13.253], [8.347, 0.007, -13.253], [4.171, 4.182, -13.253], [2.084, 8.354, -11.812], [6.26, 4.179, -11.812], [6.26, 8.354, -11.812], [2.084, 4.179, -11.812], [6.262, 6.266, -10.462], [6.262, 2.091, -10.462], [2.086, 2.091, -10.463], [2.086, 6.266, -10.463], [4.174, 6.265, -8.879], [8.35, 2.09, -8.879], [8.35, 6.265, -8.879], [4.174, 2.09, -8.879], [-0.0, 0.002, -7.29], [-0.0, 4.177, -7.29], [4.176, 0.002, -7.29], [4.176, 4.177, -7.29], [6.264, 8.351, -5.906], [6.264, 4.176, -5.906], [2.088, 0.0, -5.906], [2.088, 4.176, -5.906], [6.264, 6.264, -4.532], [6.264, 2.088, -4.532], [2.088, 6.264, -4.532], [2.088, 2.088, -4.532], [8.351, 6.264, -2.952], [0.0, 2.088, -2.952], [4.176, 6.264, -2.952], [4.176, 2.088, -2.952], [0.0, 0.0, -1.374], [0.0, 4.176, -1.374], [4.176, 0.0, -1.374], [4.176, 4.176, -1.374], [6.264, 8.351, -0.0], [6.264, 4.176, -0.0], [2.088, 0.0, -0.0], [2.088, 4.176, -0.0], [6.264, 6.264, 1.374], [6.264, 2.088, 1.374], [2.088, 6.264, 1.374], [2.088, 2.088, 1.374], [8.351, 6.264, 2.953], [0.0, 2.088, 2.953], [4.176, 6.264, 2.953], [4.176, 2.088, 2.953], [0.0, 0.0, 4.532], [0.0, 4.176, 4.532], [4.176, 0.0, 4.532], [4.176, 4.176, 4.532], [6.264, 8.351, 5.905], [6.264, 4.176, 5.905], [2.088, 0.0, 5.905], [2.088, 4.176, 5.905], [6.264, 6.263, 7.292], [6.264, 2.088, 7.292], [2.089, 6.263, 7.292], [2.089, 2.088, 7.292], [0.001, 2.084, 8.882], [4.177, 2.085, 8.882], [4.177, 6.26, 8.882], [0.001, 6.26, 8.882], [4.179, 4.172, 10.468], [0.004, 4.172, 10.468], [0.004, -0.004, 10.469], [4.179, -0.004, 10.469], [6.267, 4.168, 11.82], [2.091, -0.008, 11.82], [6.267, -0.008, 11.82], [2.091, 4.168, 11.82], [6.271, 2.078, 13.265], [6.271, 6.254, 13.265], [2.095, 2.079, 13.265], [2.095, 6.254, 13.265], [2.096, -0.011, 14.747], [6.272, 4.165, 14.747], [6.272, 8.341, 14.747], [2.096, 4.165, 14.748], [0.007, 2.076, 14.742], [0.007, 6.252, 14.742], [4.183, 6.252, 14.743], [4.183, 2.076, 14.743], [0.008, 8.339, 16.106], [0.008, 4.163, 16.106], [4.184, 8.339, 16.106], [4.184, 4.163, 16.106], [6.272, 4.162, 17.51], [2.096, 8.338, 17.51], [6.272, 8.338, 17.51], [2.096, 4.162, 17.51], [0.008, 6.25, 17.54], [0.008, 2.074, 17.54], [4.184, 2.074, 17.54], [4.184, 6.25, 17.54], [6.272, 2.074, 18.898], [6.272, 6.25, 18.898], [2.096, 2.074, 18.898], [2.096, 6.25, 18.898], [6.272, 4.162, 20.281], [6.272, 8.338, 20.281], [2.096, 4.162, 20.281], [2.096, 8.338, 20.281], [0.008, 2.074, 20.28], [0.008, 6.25, 20.28], [4.184, 2.074, 20.28], [4.184, 6.25, 20.28], [4.184, 4.162, 21.663], [4.184, -0.014, 21.663], [0.008, 4.162, 21.663], [0.008, -0.014, 21.663]]}}, {"contact_face": "(001)", "contact_strains_percent": [5.9, 5.9], "area_angstrom2": 69.7, "formula": "As20Ga40Pt40Sb16Si16", "electron_barrier_eV": 0.09, "hole_barrier_eV": 0.32, "interface_energy_J_per_m2": 0.58, "k_mesh": [4, 4, 1], "largest_force_eV_per_angstrom": 0.032, "relaxation_settled": true, "thickest_mixed_layer_angstrom": 0.0, "contact_atoms": 56, "contact_atoms_over_3.6_angstrom_from_the_semiconductors": 40, "structure_from_the_learned_potential": {"lattice_angstrom": [[8.351, 0.0, 0.0], [0.0, 8.351, 0.0], [-4.165, -0.019, 40.577]], "species": ["Pt", "Pt", "Pt", "Pt", "Pt", "Pt", "Pt", "Pt", "Si", "Si", "Si", "Si", "Pt", "Pt", "Pt", "Pt", "Pt", "Pt", "Pt", "Pt", "Ga", "Ga", "Ga", "Ga", "As", "As", "As", "As", "Ga", "Ga", "Ga", "Ga", "Sb", "Sb", "Sb", "Sb", "Ga", "Ga", "Ga", "Ga", "As", "As", "As", "As", "Ga", "Ga", "Ga", "Ga", "Sb", "Sb", "Sb", "Sb", "Ga", "Ga", "Ga", "Ga", "As", "As", "As", "As", "Ga", "Ga", "Ga", "Ga", "Sb", "Sb", "Sb", "Sb", "Ga", "Ga", "Ga", "Ga", "As", "As", "As", "As", "Ga", "Ga", "Ga", "Ga", "Sb", "Sb", "Sb", "Sb", "Ga", "Ga", "Ga", "Ga", "As", "As", "As", "As", "Ga", "Ga", "Ga", "Ga", "Pt", "Pt", "Pt", "Pt", "Pt", "Pt", "Pt", "Pt", "Si", "Si", "Si", "Si", "Pt", "Pt", "Pt", "Pt", "Pt", "Pt", "Pt", "Pt", "Si", "Si", "Si", "Si", "Pt", "Pt", "Pt", "Pt", "Pt", "Pt", "Pt", "Pt", "Si", "Si", "Si", "Si"], "cartesian_positions_angstrom": [[4.171, 2.091, -17.532], [8.346, 2.091, -17.532], [8.346, 6.266, -17.531], [4.171, 6.266, -17.531], [2.083, 0.005, -17.505], [2.083, 4.18, -17.505], [6.259, 4.18, -17.505], [6.259, 0.004, -17.504], [2.083, 2.096, -16.065], [2.083, 6.271, -16.064], [6.259, 2.096, -16.064], [6.259, 6.271, -16.064], [4.17, 2.099, -14.737], [8.346, 2.099, -14.737], [8.346, 6.275, -14.737], [4.17, 6.275, -14.737], [2.08, 0.005, -14.732], [2.08, 4.182, -14.732], [6.255, 4.182, -14.732], [6.255, 0.005, -14.731], [4.169, 4.19, -13.257], [8.346, 0.016, -13.257], [8.346, 4.19, -13.257], [4.169, 0.016, -13.257], [6.26, 4.179, -11.828], [6.26, 8.354, -11.828], [2.084, 4.179, -11.827], [2.084, 8.355, -11.827], [6.262, 6.266, -10.46], [2.087, 2.091, -10.459], [6.262, 2.091, -10.46], [2.087, 6.266, -10.459], [4.175, 2.09, -8.873], [8.35, 2.091, -8.873], [8.35, 6.266, -8.873], [4.175, 6.267, -8.873], [0.0, 0.003, -7.284], [0.0, 4.179, -7.284], [4.176, 0.003, -7.284], [4.176, 4.179, -7.284], [6.264, 8.351, -5.906], [6.264, 4.176, -5.906], [2.088, 0.0, -5.906], [2.088, 4.176, -5.906], [6.264, 6.264, -4.532], [6.264, 2.088, -4.532], [2.088, 6.264, -4.532], [2.088, 2.088, -4.532], [8.351, 6.264, -2.952], [0.0, 2.088, -2.952], [4.176, 6.264, -2.952], [4.176, 2.088, -2.952], [0.0, 0.0, -1.374], [0.0, 4.176, -1.374], [4.176, 0.0, -1.374], [4.176, 4.176, -1.374], [6.264, 8.351, -0.0], [6.264, 4.176, -0.0], [2.088, 0.0, -0.0], [2.088, 4.176, -0.0], [6.264, 6.264, 1.374], [6.264, 2.088, 1.374], [2.088, 6.264, 1.374], [2.088, 2.088, 1.374], [8.351, 6.264, 2.953], [0.0, 2.088, 2.953], [4.176, 6.264, 2.953], [4.176, 2.088, 2.953], [0.0, 0.0, 4.532], [0.0, 4.176, 4.532], [4.176, 0.0, 4.532], [4.176, 4.176, 4.532], [6.264, 8.351, 5.905], [6.264, 4.176, 5.905], [2.088, 0.0, 5.905], [2.088, 4.176, 5.905], [6.262, 6.264, 7.283], [6.262, 2.088, 7.283], [2.086, 6.264, 7.284], [2.086, 2.088, 7.283], [4.174, 2.085, 8.874], [-0.001, 2.085, 8.875], [4.175, 6.259, 8.874], [-0.002, 6.259, 8.875], [0.002, -0.003, 10.457], [4.178, -0.003, 10.456], [4.178, 4.172, 10.459], [0.002, 4.172, 10.459], [2.089, -0.01, 11.829], [6.265, -0.01, 11.829], [6.265, 4.166, 11.832], [2.089, 4.166, 11.833], [6.27, 2.076, 13.264], [6.27, 6.254, 13.264], [2.097, 2.075, 13.264], [2.097, 6.255, 13.264], [2.094, 4.162, 14.738], [6.27, 4.162, 14.738], [6.27, 8.338, 14.741], [2.094, 8.338, 14.742], [0.006, 6.248, 14.747], [0.006, 2.072, 14.747], [4.182, 2.072, 14.747], [4.182, 6.248, 14.748], [0.008, 4.161, 16.071], [4.184, 4.161, 16.072], [0.008, 8.337, 16.073], [4.184, 8.337, 16.073], [2.096, 4.159, 17.512], [6.272, 4.159, 17.513], [6.272, 8.335, 17.514], [2.096, 8.335, 17.515], [0.007, 6.245, 17.54], [0.007, 2.07, 17.54], [4.182, 6.245, 17.54], [4.182, 2.07, 17.54], [2.095, 2.073, 18.901], [2.095, 6.249, 18.901], [6.271, 2.073, 18.9], [6.271, 6.249, 18.9], [2.094, 8.334, 20.294], [2.094, 4.159, 20.292], [6.269, 8.334, 20.293], [6.269, 4.159, 20.292], [4.182, 2.072, 20.293], [4.182, 6.247, 20.293], [0.007, 2.072, 20.293], [0.007, 6.247, 20.293], [0.007, 4.161, 21.683], [0.007, 8.337, 21.684], [4.183, 4.161, 21.683], [4.183, 8.337, 21.684]]}, "structure_relaxed_in_r2scan": {"lattice_angstrom": [[8.351, 0.0, 0.0], [0.0, 8.351, 0.0], [-4.164, -0.019, 40.544]], "species": ["Pt", "Pt", "Pt", "Pt", "Pt", "Pt", "Pt", "Pt", "Si", "Si", "Si", "Si", "Pt", "Pt", "Pt", "Pt", "Pt", "Pt", "Pt", "Pt", "Ga", "Ga", "Ga", "Ga", "As", "As", "As", "As", "Ga", "Ga", "Ga", "Ga", "Sb", "Sb", "Sb", "Sb", "Ga", "Ga", "Ga", "Ga", "As", "As", "As", "As", "Ga", "Ga", "Ga", "Ga", "Sb", "Sb", "Sb", "Sb", "Ga", "Ga", "Ga", "Ga", "As", "As", "As", "As", "Ga", "Ga", "Ga", "Ga", "Sb", "Sb", "Sb", "Sb", "Ga", "Ga", "Ga", "Ga", "As", "As", "As", "As", "Ga", "Ga", "Ga", "Ga", "Sb", "Sb", "Sb", "Sb", "Ga", "Ga", "Ga", "Ga", "As", "As", "As", "As", "Ga", "Ga", "Ga", "Ga", "Pt", "Pt", "Pt", "Pt", "Pt", "Pt", "Pt", "Pt", "Si", "Si", "Si", "Si", "Pt", "Pt", "Pt", "Pt", "Pt", "Pt", "Pt", "Pt", "Si", "Si", "Si", "Si", "Pt", "Pt", "Pt", "Pt", "Pt", "Pt", "Pt", "Pt", "Si", "Si", "Si", "Si"], "cartesian_positions_angstrom": [[4.171, 2.094, -17.524], [8.347, 2.094, -17.524], [8.347, 6.27, -17.524], [4.171, 6.27, -17.524], [2.084, 0.006, -17.494], [2.084, 4.182, -17.495], [6.259, 4.182, -17.493], [6.259, 0.006, -17.492], [2.083, 2.095, -16.092], [2.083, 6.271, -16.092], [6.259, 2.095, -16.091], [6.259, 6.271, -16.091], [4.171, 2.095, -14.728], [8.347, 2.095, -14.728], [8.347, 6.271, -14.728], [4.171, 6.271, -14.728], [2.083, 0.008, -14.733], [2.083, 4.184, -14.734], [6.259, 4.184, -14.732], [6.259, 0.008, -14.731], [4.17, 4.183, -13.253], [8.348, 0.008, -13.253], [8.348, 4.183, -13.253], [4.17, 0.008, -13.253], [6.26, 4.179, -11.813], [6.26, 8.355, -11.813], [2.084, 4.179, -11.811], [2.084, 8.355, -11.811], [6.262, 6.267, -10.463], [2.086, 2.091, -10.462], [6.262, 2.091, -10.463], [2.086, 6.267, -10.462], [4.174, 2.09, -8.879], [8.349, 2.09, -8.879], [8.349, 6.266, -8.879], [4.174, 6.266, -8.879], [-0.0, 0.002, -7.29], [-0.0, 4.178, -7.29], [4.176, 0.002, -7.29], [4.176, 4.178, -7.29], [6.264, 8.351, -5.906], [6.264, 4.176, -5.906], [2.088, 0.0, -5.906], [2.088, 4.176, -5.906], [6.264, 6.264, -4.532], [6.264, 2.088, -4.532], [2.088, 6.264, -4.532], [2.088, 2.088, -4.532], [8.351, 6.264, -2.952], [0.0, 2.088, -2.952], [4.176, 6.264, -2.952], [4.176, 2.088, -2.952], [0.0, 0.0, -1.374], [0.0, 4.176, -1.374], [4.176, 0.0, -1.374], [4.176, 4.176, -1.374], [6.264, 8.351, -0.0], [6.264, 4.176, -0.0], [2.088, 0.0, -0.0], [2.088, 4.176, -0.0], [6.264, 6.264, 1.374], [6.264, 2.088, 1.374], [2.088, 6.264, 1.374], [2.088, 2.088, 1.374], [8.351, 6.264, 2.953], [0.0, 2.088, 2.953], [4.176, 6.264, 2.953], [4.176, 2.088, 2.953], [0.0, 0.0, 4.532], [0.0, 4.176, 4.532], [4.176, 0.0, 4.532], [4.176, 4.176, 4.532], [6.264, 8.351, 5.905], [6.264, 4.176, 5.905], [2.088, 0.0, 5.905], [2.088, 4.176, 5.905], [6.264, 6.263, 7.292], [6.264, 2.088, 7.292], [2.088, 6.263, 7.292], [2.088, 2.088, 7.292], [4.177, 2.086, 8.882], [0.001, 2.086, 8.882], [4.177, 6.259, 8.882], [0.001, 6.259, 8.882], [0.003, -0.004, 10.466], [4.179, -0.004, 10.466], [4.179, 4.172, 10.47], [0.003, 4.172, 10.471], [2.091, -0.008, 11.817], [6.267, -0.008, 11.817], [6.267, 4.168, 11.823], [2.091, 4.168, 11.823], [6.271, 2.076, 13.265], [6.271, 6.257, 13.265], [2.096, 2.076, 13.265], [2.096, 6.257, 13.265], [2.096, 4.165, 14.745], [6.272, 4.165, 14.745], [6.272, 8.341, 14.749], [2.096, 8.341, 14.75], [0.007, 6.253, 14.742], [0.007, 2.076, 14.742], [4.183, 2.076, 14.743], [4.183, 6.253, 14.743], [0.008, 4.164, 16.105], [4.184, 4.164, 16.105], [0.008, 8.339, 16.107], [4.184, 8.339, 16.107], [2.096, 4.162, 17.508], [6.272, 4.163, 17.508], [6.272, 8.338, 17.511], [2.096, 8.338, 17.512], [0.008, 6.25, 17.54], [0.008, 2.075, 17.54], [4.184, 6.25, 17.54], [4.184, 2.075, 17.54], [2.096, 2.075, 18.898], [2.096, 6.25, 18.898], [6.272, 2.074, 18.898], [6.272, 6.25, 18.898], [2.096, 8.338, 20.282], [2.096, 4.162, 20.28], [6.272, 8.338, 20.281], [6.272, 4.162, 20.279], [4.184, 2.074, 20.28], [4.184, 6.25, 20.281], [0.008, 2.074, 20.28], [0.008, 6.25, 20.28], [0.008, 4.162, 21.663], [0.008, 8.338, 21.663], [4.184, 4.162, 21.663], [4.184, 8.338, 21.664]]}}, {"contact_face": "(100)", "contact_strains_percent": [-0.1, -0.9], "area_angstrom2": 69.7, "formula": "As20Ga42Pt42Sb16Si18", "electron_barrier_eV": 0.18, "hole_barrier_eV": 0.23, "interface_energy_J_per_m2": 0.82, "k_mesh": [4, 2, 1], "largest_force_eV_per_angstrom": 0.075, "relaxation_settled": true, "thickest_mixed_layer_angstrom": 0.0, "contact_atoms": 60, "contact_atoms_over_3.6_angstrom_from_the_semiconductors": 32, "structure_from_the_learned_potential": {"lattice_angstrom": [[4.176, 4.176, 0.0], [-8.351, 8.351, 0.0], [0.069, -4.06, 41.289]], "species": ["Pt", "Pt", "Pt", "Pt", "Si", "Si", "Pt", "Si", "Pt", "Si", "Si", "Pt", "Pt", "Pt", "Pt", "Pt", "Pt", "Ga", "Ga", "Ga", "Ga", "Ga", "As", "As", "As", "As", "Ga", "Ga", "Ga", "Ga", "Sb", "Sb", "Sb", "Sb", "Ga", "Ga", "Ga", "Ga", "As", "As", "As", "As", "Ga", "Ga", "Ga", "Ga", "Sb", "Sb", "Sb", "Sb", "Ga", "Ga", "Ga", "Ga", "As", "As", "As", "As", "Ga", "Ga", "Ga", "Ga", "Sb", "Sb", "Sb", "Sb", "Ga", "Ga", "Ga", "Ga", "As", "As", "As", "As", "Ga", "Ga", "Ga", "Ga", "Sb", "Sb", "Sb", "Sb", "Ga", "Ga", "Ga", "Ga", "As", "As", "As", "As", "Ga", "Ga", "Ga", "Ga", "Ga", "Pt", "Pt", "Pt", "Pt", "Pt", "Pt", "Si", "Pt", "Pt", "Si", "Pt", "Si", "Pt", "Si", "Pt", "Pt", "Si", "Si", "Si", "Pt", "Pt", "Pt", "Pt", "Pt", "Pt", "Si", "Si", "Si", "Pt", "Pt", "Pt", "Pt", "Pt", "Pt", "Si", "Si", "Si", "Pt", "Pt", "Pt", "Pt", "Pt", "Pt"], "cartesian_positions_angstrom": [[-7.011, 8.81, -16.884], [-2.177, 8.194, -16.88], [-4.214, 6.024, -16.853], [-4.972, 10.98, -16.849], [3.05, 5.038, -16.793], [0.309, 7.783, -16.791], [0.655, 5.307, -16.799], [-2.505, 10.592, -16.796], [-1.465, 3.321, -16.755], [-6.044, 9.873, -14.963], [-3.178, 7.188, -14.958], [-0.799, 6.77, -14.884], [-0.078, 1.801, -14.816], [-5.556, 7.378, -14.747], [-3.657, 9.772, -14.673], [2.021, 3.914, -14.541], [-3.044, 4.798, -14.559], [-0.449, 4.298, -14.295], [1.616, 6.424, -14.116], [-1.232, 9.09, -13.713], [-7.951, 7.983, -13.43], [-4.283, 8.526, -12.622], [-1.935, 4.267, -12.185], [2.408, 4.018, -12.02], [-2.121, 8.385, -11.545], [-6.372, 8.319, -11.513], [2.109, 6.242, -10.81], [-2.043, 6.151, -10.503], [2.013, 2.159, -10.413], [-2.121, 10.431, -10.177], [0.1, 6.226, -8.991], [-0.122, 2.148, -8.934], [-4.093, 6.234, -8.82], [-4.28, 10.459, -8.759], [-4.162, 4.115, -7.305], [-4.174, 8.337, -7.252], [-0.014, 0.069, -7.285], [0.001, 4.2, -7.305], [-2.088, 8.351, -5.906], [-6.264, 8.351, -5.906], [2.088, 4.176, -5.906], [-2.088, 4.176, -5.906], [-2.088, 6.264, -4.532], [-6.264, 6.264, -4.532], [-6.264, 10.439, -4.532], [2.088, 6.264, -4.532], [0.0, 6.264, -2.952], [-4.176, 6.264, -2.952], [-4.176, 10.439, -2.952], [0.0, 2.088, -2.952], [-4.176, 4.176, -1.374], [-4.176, 8.351, -1.374], [0.0, 0.0, -1.374], [0.0, 4.176, -1.374], [-2.088, 8.351, -0.0], [-6.264, 8.351, -0.0], [2.088, 4.176, -0.0], [-2.088, 4.176, -0.0], [-2.088, 6.264, 1.374], [-6.264, 6.264, 1.374], [-6.264, 10.439, 1.374], [2.088, 6.264, 1.374], [0.0, 6.264, 2.953], [-4.176, 6.264, 2.953], [-4.176, 10.439, 2.953], [0.0, 2.088, 2.953], [-4.176, 4.176, 4.532], [-4.176, 8.351, 4.532], [0.0, 0.0, 4.532], [0.0, 4.176, 4.532], [-2.088, 8.351, 5.905], [-6.264, 8.351, 5.905], [2.088, 4.176, 5.905], [-2.088, 4.176, 5.905], [-2.112, 6.272, 7.271], [-6.269, 6.276, 7.322], [-6.226, 10.425, 7.272], [2.066, 6.262, 7.275], [-0.036, 6.275, 8.845], [0.018, 2.016, 8.794], [-4.163, 6.31, 8.92], [-4.184, 10.432, 8.944], [0.005, 4.11, 10.319], [-4.115, 4.185, 10.457], [4.1, 4.198, 10.512], [-4.125, 8.363, 10.602], [-2.01, 3.752, 11.698], [1.956, 4.353, 11.805], [-6.342, 8.469, 11.826], [-1.926, 8.593, 11.983], [1.907, 2.269, 13.067], [-1.082, 5.169, 13.423], [-3.843, 7.887, 13.742], [-1.792, 10.003, 14.102], [-2.972, 3.079, 14.139], [1.384, 4.78, 14.28], [-1.317, 7.455, 14.334], [-6.356, 8.285, 14.352], [-0.45, 2.622, 14.428], [-4.287, 10.336, 14.523], [-3.496, 5.526, 14.564], [3.789, 4.408, 14.66], [0.044, 6.167, 16.43], [-2.742, 8.94, 16.466], [0.352, 3.742, 16.429], [-2.051, 4.061, 16.462], [-2.401, 6.527, 16.47], [-4.922, 6.906, 16.521], [-5.192, 9.293, 16.51], [2.741, 3.396, 16.561], [0.754, 1.254, 16.558], [-1.73, 9.992, 18.462], [3.83, 4.438, 18.513], [1.074, 7.214, 18.429], [-4.16, 10.34, 18.497], [1.38, 4.791, 18.487], [-1.36, 7.55, 18.458], [-3.462, 5.479, 18.456], [-6.254, 8.257, 18.541], [-0.668, 2.697, 18.475], [-2.417, 6.515, 20.457], [-5.208, 9.306, 20.49], [0.358, 3.741, 20.479], [-4.858, 6.858, 20.472], [0.692, 1.304, 20.497], [-2.08, 4.076, 20.459], [0.022, 6.178, 20.464], [-2.758, 8.949, 20.466], [2.796, 3.394, 20.489], [1.052, 7.218, 22.452], [-1.726, 10.004, 22.454], [3.832, 4.431, 22.511], [-1.372, 7.545, 22.455], [-4.175, 10.351, 22.478], [1.405, 4.767, 22.472], [-0.68, 2.693, 22.484], [-3.474, 5.496, 22.449], [-6.26, 8.27, 22.46]]}, "structure_relaxed_in_r2scan": {"lattice_angstrom": [[4.176, 4.176, 0.0], [-8.351, 8.351, 0.0], [0.086, -4.061, 41.259]], "species": ["Pt", "Pt", "Pt", "Pt", "Si", "Si", "Pt", "Si", "Pt", "Si", "Si", "Pt", "Pt", "Pt", "Pt", "Pt", "Pt", "Ga", "Ga", "Ga", "Ga", "Ga", "As", "As", "As", "As", "Ga", "Ga", "Ga", "Ga", "Sb", "Sb", "Sb", "Sb", "Ga", "Ga", "Ga", "Ga", "As", "As", "As", "As", "Ga", "Ga", "Ga", "Ga", "Sb", "Sb", "Sb", "Sb", "Ga", "Ga", "Ga", "Ga", "As", "As", "As", "As", "Ga", "Ga", "Ga", "Ga", "Sb", "Sb", "Sb", "Sb", "Ga", "Ga", "Ga", "Ga", "As", "As", "As", "As", "Ga", "Ga", "Ga", "Ga", "Sb", "Sb", "Sb", "Sb", "Ga", "Ga", "Ga", "Ga", "As", "As", "As", "As", "Ga", "Ga", "Ga", "Ga", "Ga", "Pt", "Pt", "Pt", "Pt", "Pt", "Pt", "Si", "Pt", "Pt", "Si", "Pt", "Si", "Pt", "Si", "Pt", "Pt", "Si", "Si", "Si", "Pt", "Pt", "Pt", "Pt", "Pt", "Pt", "Si", "Si", "Si", "Pt", "Pt", "Pt", "Pt", "Pt", "Pt", "Si", "Si", "Si", "Pt", "Pt", "Pt", "Pt", "Pt", "Pt"], "cartesian_positions_angstrom": [[-7.042, 8.811, -16.876], [-2.188, 8.204, -16.844], [-4.237, 6.018, -16.847], [-4.974, 10.987, -16.84], [3.012, 5.051, -16.765], [0.326, 7.768, -16.752], [0.633, 5.3, -16.758], [-2.517, 10.596, -16.797], [-1.464, 3.32, -16.717], [-6.06, 9.86, -14.967], [-3.204, 7.175, -14.948], [-0.811, 6.802, -14.847], [-0.104, 1.765, -14.777], [-5.594, 7.405, -14.786], [-3.643, 9.703, -14.718], [2.04, 3.886, -14.563], [-3.048, 4.796, -14.57], [-0.436, 4.3, -14.326], [1.584, 6.398, -14.069], [-1.249, 9.111, -13.707], [-7.899, 7.966, -13.395], [-4.273, 8.492, -12.626], [-1.868, 4.267, -12.19], [2.458, 4.01, -12.028], [-2.125, 8.399, -11.532], [-6.344, 8.329, -11.481], [2.121, 6.244, -10.808], [-2.031, 6.146, -10.506], [1.993, 2.177, -10.401], [-2.126, 10.441, -10.146], [0.104, 6.224, -8.997], [-0.131, 2.14, -8.921], [-4.08, 6.236, -8.82], [-4.293, 10.465, -8.755], [-4.161, 4.114, -7.309], [-4.173, 8.338, -7.252], [-0.014, 0.066, -7.279], [-0.001, 4.2, -7.307], [-2.088, 8.351, -5.906], [-6.264, 8.351, -5.906], [2.088, 4.176, -5.906], [-2.088, 4.176, -5.906], [-2.088, 6.264, -4.532], [-6.264, 6.264, -4.532], [-6.264, 10.439, -4.532], [2.088, 6.264, -4.532], [0.0, 6.264, -2.952], [-4.176, 6.264, -2.952], [-4.176, 10.439, -2.952], [0.0, 2.088, -2.952], [-4.176, 4.176, -1.374], [-4.176, 8.351, -1.374], [0.0, 0.0, -1.374], [0.0, 4.176, -1.374], [-2.088, 8.351, -0.0], [-6.264, 8.351, -0.0], [2.088, 4.176, -0.0], [-2.088, 4.176, -0.0], [-2.088, 6.264, 1.374], [-6.264, 6.264, 1.374], [-6.264, 10.439, 1.374], [2.088, 6.264, 1.374], [0.0, 6.264, 2.953], [-4.176, 6.264, 2.953], [-4.176, 10.439, 2.953], [0.0, 2.088, 2.953], [-4.176, 4.176, 4.532], [-4.176, 8.351, 4.532], [0.0, 0.0, 4.532], [0.0, 4.176, 4.532], [-2.088, 8.351, 5.905], [-6.264, 8.351, 5.905], [2.088, 4.176, 5.905], [-2.088, 4.176, 5.905], [-2.112, 6.27, 7.277], [-6.271, 6.279, 7.325], [-6.228, 10.417, 7.268], [2.068, 6.262, 7.284], [-0.035, 6.274, 8.853], [0.025, 1.998, 8.801], [-4.168, 6.303, 8.922], [-4.193, 10.414, 8.932], [0.0, 4.098, 10.305], [-4.113, 4.187, 10.455], [4.076, 4.16, 10.51], [-4.12, 8.358, 10.6], [-2.017, 3.792, 11.669], [1.948, 4.375, 11.801], [-6.35, 8.491, 11.798], [-1.925, 8.648, 11.959], [1.895, 2.268, 13.01], [-1.088, 5.158, 13.434], [-3.842, 7.886, 13.738], [-1.802, 10.012, 14.102], [-2.958, 3.082, 14.114], [1.408, 4.79, 14.309], [-1.312, 7.464, 14.343], [-6.384, 8.285, 14.348], [-0.419, 2.654, 14.421], [-4.337, 10.313, 14.492], [-3.491, 5.531, 14.542], [3.783, 4.417, 14.656], [0.047, 6.181, 16.429], [-2.739, 8.951, 16.441], [0.343, 3.768, 16.422], [-2.058, 4.066, 16.442], [-2.408, 6.538, 16.45], [-4.935, 6.9, 16.483], [-5.173, 9.272, 16.501], [2.745, 3.39, 16.547], [0.761, 1.266, 16.548], [-1.728, 9.988, 18.439], [3.83, 4.438, 18.509], [1.077, 7.222, 18.411], [-4.16, 10.334, 18.487], [1.389, 4.798, 18.477], [-1.353, 7.553, 18.454], [-3.46, 5.489, 18.44], [-6.26, 8.254, 18.532], [-0.662, 2.7, 18.464], [-2.409, 6.514, 20.447], [-5.21, 9.306, 20.483], [0.357, 3.743, 20.482], [-4.852, 6.86, 20.454], [0.684, 1.315, 20.498], [-2.074, 4.082, 20.447], [0.027, 6.175, 20.457], [-2.758, 8.942, 20.457], [2.795, 3.392, 20.476], [1.064, 7.214, 22.437], [-1.727, 10.007, 22.433], [3.829, 4.43, 22.516], [-1.363, 7.554, 22.443], [-4.179, 10.348, 22.466], [1.414, 4.769, 22.464], [-0.679, 2.704, 22.498], [-3.471, 5.488, 22.438], [-6.263, 8.263, 22.444]]}}, {"contact_face": "(112)", "contact_strains_percent": [5.9, -3.5], "area_angstrom2": 69.7, "formula": "As20Ga44Pt41Sb16Si18", "electron_barrier_eV": 0.11, "hole_barrier_eV": 0.3, "interface_energy_J_per_m2": 0.67, "rough_electron_barriers_at_the_semiconductors_upper_and_lower_faces_from_the_field_in_its_middle_eV": [-0.06, 0.29], "k_mesh": [4, 2, 1], "largest_force_eV_per_angstrom": 0.105, "relaxation_settled": true, "thickest_mixed_layer_angstrom": 2.5, "contact_atoms": 59, "contact_atoms_over_3.6_angstrom_from_the_semiconductors": 33, "structure_from_the_learned_potential": {"lattice_angstrom": [[4.176, 4.176, 0.0], [-8.351, 8.351, 0.0], [-3.611, 3.668, 41.701]], "species": ["Si", "Si", "Pt", "Si", "Pt", "Pt", "Pt", "Pt", "Pt", "Si", "Si", "Ga", "Pt", "Pt", "Pt", "Pt", "Pt", "Ga", "Pt", "Ga", "Ga", "Ga", "Ga", "As", "As", "As", "As", "Ga", "Ga", "Ga", "Ga", "Sb", "Sb", "Sb", "Sb", "Ga", "Ga", "Ga", "Ga", "As", "As", "As", "As", "Ga", "Ga", "Ga", "Ga", "Sb", "Sb", "Sb", "Sb", "Ga", "Ga", "Ga", "Ga", "As", "As", "As", "As", "Ga", "Ga", "Ga", "Ga", "Sb", "Sb", "Sb", "Sb", "Ga", "Ga", "Ga", "Ga", "As", "As", "As", "As", "Ga", "Ga", "Ga", "Ga", "Sb", "Sb", "Sb", "Sb", "Ga", "Ga", "Ga", "Ga", "As", "As", "As", "As", "Pt", "Ga", "Ga", "Ga", "Ga", "Ga", "Pt", "Pt", "Pt", "Pt", "Si", "Ga", "Pt", "Pt", "Pt", "Pt", "Pt", "Pt", "Si", "Si", "Si", "Si", "Si", "Si", "Pt", "Pt", "Pt", "Pt", "Pt", "Pt", "Si", "Si", "Si", "Pt", "Pt", "Pt", "Pt", "Pt", "Pt", "Si", "Si", "Si", "Pt", "Pt", "Pt", "Pt", "Pt", "Pt"], "cartesian_positions_angstrom": [[-4.057, 8.185, -17.148], [-1.293, 5.394, -17.038], [-4.411, 10.608, -17.24], [1.516, 2.652, -17.016], [-3.648, 5.811, -17.253], [1.073, 5.025, -17.19], [-6.478, 8.578, -17.237], [-0.965, 2.919, -17.028], [-1.579, 7.87, -17.014], [-7.262, 7.443, -15.347], [2.259, 5.502, -15.234], [-3.899, 4.374, -15.22], [-3.337, 9.254, -15.015], [0.508, 1.49, -14.96], [-5.031, 6.659, -14.874], [2.952, 3.141, -14.768], [-0.194, 6.064, -14.826], [-2.562, 6.902, -14.538], [-1.676, 3.486, -14.352], [-5.494, 9.031, -13.798], [0.689, 3.842, -13.668], [-1.835, 9.495, -12.954], [-0.193, 0.237, -12.796], [-0.69, 7.254, -12.564], [-2.427, 3.812, -12.004], [-6.424, 8.581, -11.594], [1.913, 4.227, -11.55], [-1.959, 5.953, -10.746], [-6.25, 6.29, -10.684], [2.006, 6.274, -10.271], [2.058, 2.204, -10.228], [-4.12, 6.283, -9.087], [-4.064, 10.431, -8.889], [-0.129, 6.246, -8.81], [-0.056, 2.117, -8.74], [-4.192, 4.248, -7.342], [-4.156, 8.315, -7.336], [0.01, -0.031, -7.267], [-0.009, 4.203, -7.212], [-2.088, 8.351, -5.906], [-6.264, 8.351, -5.906], [2.088, 4.176, -5.906], [-2.088, 4.176, -5.906], [-2.088, 6.264, -4.532], [-6.264, 6.264, -4.532], [-6.264, 10.439, -4.532], [2.088, 6.264, -4.532], [0.0, 6.264, -2.952], [-4.176, 6.264, -2.952], [-4.176, 10.439, -2.952], [0.0, 2.088, -2.952], [-4.176, 4.176, -1.374], [-4.176, 8.351, -1.374], [0.0, 0.0, -1.374], [0.0, 4.176, -1.374], [-2.088, 8.351, -0.0], [-6.264, 8.351, -0.0], [2.088, 4.176, -0.0], [-2.088, 4.176, -0.0], [-2.088, 6.264, 1.374], [-6.264, 6.264, 1.374], [-6.264, 10.439, 1.374], [2.088, 6.264, 1.374], [0.0, 6.264, 2.953], [-4.176, 6.264, 2.953], [-4.176, 10.439, 2.953], [0.0, 2.088, 2.953], [-4.176, 4.176, 4.532], [-4.176, 8.351, 4.532], [0.0, 0.0, 4.532], [0.0, 4.176, 4.532], [-2.088, 8.351, 5.905], [-6.264, 8.351, 5.905], [2.088, 4.176, 5.905], [-2.088, 4.176, 5.905], [-2.072, 6.263, 7.252], [-6.308, 6.272, 7.261], [-6.264, 10.432, 7.338], [2.118, 6.263, 7.265], [-4.188, 6.293, 8.784], [0.023, 6.234, 8.841], [-0.035, 2.087, 8.945], [-4.153, 10.43, 8.953], [-0.052, 8.377, 10.312], [-0.003, 4.207, 10.517], [-4.11, 8.277, 10.501], [4.125, 4.178, 10.562], [-6.235, 8.233, 11.813], [2.035, 4.036, 11.918], [-1.916, 5.025, 12.044], [-2.29, 7.529, 12.196], [-4.252, 4.424, 12.734], [-2.214, 10.148, 12.873], [-6.283, 10.401, 13.363], [-2.704, 2.814, 13.966], [-3.92, 6.721, 13.96], [-0.724, 4.865, 14.185], [1.783, 4.566, 14.403], [-5.961, 8.134, 14.488], [-3.967, 10.23, 14.583], [-0.261, 2.389, 14.62], [4.157, 4.186, 14.78], [-0.339, 8.464, 15.268], [0.243, 6.086, 16.369], [-1.893, 3.993, 16.419], [-4.498, 6.649, 16.469], [-2.45, 8.761, 16.576], [3.024, 3.2, 16.66], [1.042, 1.079, 16.669], [-4.895, 9.095, 16.568], [0.616, 3.574, 16.565], [-2.135, 6.378, 16.676], [-5.627, 5.642, 18.535], [-0.05, 0.066, 18.6], [-2.815, 2.854, 18.468], [-3.885, 10.151, 18.591], [1.648, 4.622, 18.56], [-1.056, 7.368, 18.608], [-5.928, 8.047, 18.589], [-0.402, 2.515, 18.556], [-3.189, 5.286, 18.571], [-2.138, 6.326, 20.581], [-4.905, 9.097, 20.58], [0.646, 3.548, 20.552], [-4.574, 6.652, 20.565], [1.012, 1.089, 20.582], [-1.81, 3.893, 20.534], [-2.474, 8.768, 20.574], [3.086, 3.2, 20.56], [0.308, 5.981, 20.566], [-2.838, 2.844, 22.527], [-5.611, 5.623, 22.601], [-0.028, 0.048, 22.588], [-1.103, 7.358, 22.567], [-3.9, 10.16, 22.567], [1.734, 4.548, 22.546], [-3.186, 5.304, 22.567], [-5.904, 8.025, 22.579], [-0.398, 2.503, 22.505]]}, "structure_relaxed_in_r2scan": {"lattice_angstrom": [[4.176, 4.176, 0.0], [-8.351, 8.351, 0.0], [-3.582, 3.647, 41.7]], "species": ["Si", "Si", "Pt", "Si", "Pt", "Pt", "Pt", "Pt", "Pt", "Si", "Si", "Ga", "Pt", "Pt", "Pt", "Pt", "Pt", "Ga", "Pt", "Ga", "Ga", "Ga", "Ga", "As", "As", "As", "As", "Ga", "Ga", "Ga", "Ga", "Sb", "Sb", "Sb", "Sb", "Ga", "Ga", "Ga", "Ga", "As", "As", "As", "As", "Ga", "Ga", "Ga", "Ga", "Sb", "Sb", "Sb", "Sb", "Ga", "Ga", "Ga", "Ga", "As", "As", "As", "As", "Ga", "Ga", "Ga", "Ga", "Sb", "Sb", "Sb", "Sb", "Ga", "Ga", "Ga", "Ga", "As", "As", "As", "As", "Ga", "Ga", "Ga", "Ga", "Sb", "Sb", "Sb", "Sb", "Ga", "Ga", "Ga", "Ga", "As", "As", "As", "As", "Pt", "Ga", "Ga", "Ga", "Ga", "Ga", "Pt", "Pt", "Pt", "Pt", "Si", "Ga", "Pt", "Pt", "Pt", "Pt", "Pt", "Pt", "Si", "Si", "Si", "Si", "Si", "Si", "Pt", "Pt", "Pt", "Pt", "Pt", "Pt", "Si", "Si", "Si", "Pt", "Pt", "Pt", "Pt", "Pt", "Pt", "Si", "Si", "Si", "Pt", "Pt", "Pt", "Pt", "Pt", "Pt"], "cartesian_positions_angstrom": [[-4.087, 8.19, -17.104], [-1.323, 5.394, -16.959], [-4.444, 10.618, -17.257], [1.505, 2.692, -16.964], [-3.681, 5.824, -17.235], [1.068, 5.045, -17.18], [-6.489, 8.626, -17.265], [-0.961, 2.941, -17.035], [-1.624, 7.848, -17.023], [-7.215, 7.447, -15.386], [2.284, 5.465, -15.228], [-3.881, 4.368, -15.24], [-3.283, 9.253, -15.019], [0.53, 1.466, -14.971], [-5.026, 6.689, -14.832], [3.02, 3.121, -14.717], [-0.131, 6.051, -14.821], [-2.54, 6.837, -14.506], [-1.669, 3.476, -14.358], [-5.469, 9.059, -13.794], [0.704, 3.79, -13.675], [-1.796, 9.443, -12.927], [-0.219, 0.205, -12.759], [-0.655, 7.199, -12.536], [-2.451, 3.807, -12.008], [-6.432, 8.598, -11.608], [1.875, 4.23, -11.534], [-1.975, 5.94, -10.721], [-6.256, 6.299, -10.683], [2.012, 6.287, -10.262], [2.066, 2.211, -10.211], [-4.122, 6.282, -9.088], [-4.058, 10.436, -8.886], [-0.126, 6.242, -8.802], [-0.053, 2.106, -8.736], [-4.195, 4.242, -7.343], [-4.155, 8.309, -7.344], [0.01, -0.038, -7.264], [-0.008, 4.194, -7.213], [-2.088, 8.351, -5.906], [-6.264, 8.351, -5.906], [2.088, 4.176, -5.906], [-2.088, 4.176, -5.906], [-2.088, 6.264, -4.532], [-6.264, 6.264, -4.532], [-6.264, 10.439, -4.532], [2.088, 6.264, -4.532], [0.0, 6.264, -2.952], [-4.176, 6.264, -2.952], [-4.176, 10.439, -2.952], [0.0, 2.088, -2.952], [-4.176, 4.176, -1.374], [-4.176, 8.351, -1.374], [0.0, 0.0, -1.374], [0.0, 4.176, -1.374], [-2.088, 8.351, -0.0], [-6.264, 8.351, -0.0], [2.088, 4.176, -0.0], [-2.088, 4.176, -0.0], [-2.088, 6.264, 1.374], [-6.264, 6.264, 1.374], [-6.264, 10.439, 1.374], [2.088, 6.264, 1.374], [0.0, 6.264, 2.953], [-4.176, 6.264, 2.953], [-4.176, 10.439, 2.953], [0.0, 2.088, 2.953], [-4.176, 4.176, 4.532], [-4.176, 8.351, 4.532], [0.0, 0.0, 4.532], [0.0, 4.176, 4.532], [-2.088, 8.351, 5.905], [-6.264, 8.351, 5.905], [2.088, 4.176, 5.905], [-2.088, 4.176, 5.905], [-2.066, 6.261, 7.26], [-6.304, 6.276, 7.264], [-6.266, 10.43, 7.341], [2.108, 6.264, 7.27], [-4.184, 6.308, 8.79], [0.023, 6.258, 8.863], [-0.041, 2.104, 8.939], [-4.153, 10.439, 8.943], [-0.066, 8.404, 10.335], [-0.021, 4.215, 10.525], [-4.066, 8.296, 10.505], [4.124, 4.194, 10.541], [-6.236, 8.182, 11.741], [2.042, 4.032, 11.914], [-1.935, 5.022, 12.031], [-2.258, 7.502, 12.184], [-4.252, 4.414, 12.772], [-2.183, 10.157, 12.879], [-6.26, 10.347, 13.253], [-2.72, 2.776, 13.94], [-3.933, 6.699, 13.933], [-0.742, 4.888, 14.19], [1.783, 4.527, 14.435], [-5.968, 8.159, 14.518], [-3.972, 10.246, 14.556], [-0.259, 2.406, 14.561], [4.162, 4.198, 14.784], [-0.339, 8.416, 15.264], [0.257, 6.062, 16.414], [-1.89, 3.971, 16.438], [-4.496, 6.663, 16.453], [-2.45, 8.766, 16.543], [3.027, 3.201, 16.658], [1.027, 1.114, 16.664], [-4.898, 9.092, 16.548], [0.604, 3.593, 16.535], [-2.13, 6.374, 16.582], [-5.629, 5.634, 18.498], [-0.049, 0.077, 18.601], [-2.83, 2.86, 18.489], [-3.884, 10.146, 18.557], [1.646, 4.631, 18.549], [-1.076, 7.351, 18.587], [-5.929, 8.04, 18.562], [-0.409, 2.54, 18.538], [-3.2, 5.304, 18.55], [-2.144, 6.336, 20.583], [-4.909, 9.104, 20.575], [0.649, 3.541, 20.553], [-4.581, 6.663, 20.55], [1.007, 1.086, 20.568], [-1.809, 3.908, 20.519], [-2.466, 8.782, 20.552], [3.085, 3.194, 20.535], [0.302, 5.974, 20.572], [-2.828, 2.844, 22.518], [-5.608, 5.632, 22.597], [-0.024, 0.035, 22.588], [-1.104, 7.372, 22.56], [-3.894, 10.152, 22.569], [1.745, 4.531, 22.55], [-3.19, 5.302, 22.544], [-5.896, 8.04, 22.582], [-0.393, 2.498, 22.508]]}}], "notes_on_the_results": {"notes": ["the chemical potentials given are in the middle of the range that the two crystals allow; the search could add or remove atoms at those, as if from a reservoir, and the interface energy includes what that gained; had the two crystals been their only source, with pure elements left over, the same cells would give about 1.4 J/m², or less if those elements reacted in turn", "at electron barriers under 0.19 eV the Fermi level is inside r²SCAN's own conduction band, whose electrons may hold the barrier up", "in 1 of its 4 cells the two crystals have mixed, so the interface isn't abrupt: the barrier there is that of the mixed layer found, and not of the contact's own crystal and face, and the interface energy includes the heat of that reaction, as far as this thin cell and short search let it go", "the learned potential has this contact's own cell up to 4% from r²SCAN's, so its choice of cells, and the strain energy that the interface energy rests on, are less sure"]}, "run_times": ["structure search with the learned potential PET-MAD, 6 runs (132 to 163 atoms): 360 to 746 s each on 16 vCPUs (AMD EPYC, Intel Xeon).", "r²SCAN relaxation in our DFT code, 4 runs (132 to 139 atoms): 139 to 189 s each on 16 vCPUs (AMD EPYC).", "r²SCAN single point in our DFT code (132 atoms): 1,016 s on 16 vCPUs (AMD EPYC).", "r²SCAN single point in our DFT code, 3 runs (132 to 139 atoms): 111 to 212 s each on 16 vCPUs (AMD EPYC)."]}